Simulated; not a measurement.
{"formula": "NiPdSe", "space_group": "Pnma", "property": "band gap", "method": {"name": "HSE06, without phonons or spin–orbit coupling", "program": "dft", "known_error": "In our tests HSE06 closed several narrow gaps, of up to 0.3 eV, and an optical one of 0.75 eV. A zero can also be false where the real crystal has a lower symmetry."}, "notes": ["The calculation keeps the crystal's symmetry, so it could miss a gap that needs orbitals or charges to order, or atoms to pair."], "values": {"band_gap_eV": 0.0}, "structure": {"cell": {"a": 8.309, "b": 3.567, "c": 5.958}, "sites": [["Ni", "4c", 0.1153, 0.25, 0.01], ["Pd", "4c", 0.418, 0.25, 0.8497], ["Se", "4c", 0.3421, 0.25, 0.2653]], "relaxed_in": "r²SCAN", "starting_structure": "a calculated one from the Alexandria database"}, "ground_state": {"method": "r²SCAN", "program": "dft", "energy_above_hull_meV_per_atom": 71, "band_gap_eV": 0.0, "magnetic_order": "none"}, "run_times": {"this_property": ["HSE06 single point with band energies (12 atoms, 108 k-points, bands at 11 k-points): 63 s on 16 vCPUs (AMD EPYC).", "HSE06 single point (12 atoms, 108 k-points): 37 s on 16 vCPUs (AMD EPYC).", "Together these used 27 vCPU-minutes."]}}